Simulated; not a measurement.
{"formula": "Ca4Ag5Zn2", "space_group": "P2/m", "property": "optical response and colour of a metal", "method": {"name": "r²SCAN", "program": "dft", "known_error": "In our tests on 21 metals, its reflectance near 633 nm missed the measured one by 4 percentage points in the median, but by 19 to 28 in copper, TiN and AuAl₂, and in an earlier test by 38 in VN."}, "notes": ["The spectrum is that of independent particles, without local fields or spin–orbit coupling. The free electrons' damping isn't calculated, but taken as 0.1 eV. The transitions between bands are smeared by 0.1 eV, and their lifetimes, which would smooth peaks and dips, are left out.", "A reflectance is a flat surface's at normal incidence, and the colour is that of its mirror reflection in daylight. They and ε are means over polarisations. The film is free-standing and has that mean ε, and the sunlight is AM1.5G. The sphere is far smaller than the wavelength, and a value for a range is a mean over photon energy. The dip is the lowest clear local minimum from 390 to 750 nm, and its place is only rough.", "r²SCAN puts the filled d bands of Ag too high, so any transitions from them begin too low, in a true metal by some tenths of an eV.", "The lowest plasmon is taken as the first energy at which ε₁ rises through zero with an ε₂ under 2, or under 5 if that zero is sharp. The strongest peak of energy loss can lie far higher. Over 8 eV ε₁ often grazes zero, so the plasmon can be many eV wide, and another zero could have counted. Its energy hasn't been tested against measurement."], "structure": {"cell": {"a": 7.22, "b": 4.272, "c": 8.392, "beta": 90.78}, "sites": [["Ca", "2m", 0.2451, 0, 0.6132], ["Ca", "2m", 0.2734, 0, 0.1288], ["Ag", "1b", 0, 0.5, 0], ["Ag", "2n", 0.0596, 0.5, 0.3385], ["Ag", "2n", 0.3641, 0.5, 0.8728], ["Zn", "2n", 0.418, 0.5, 0.3708]], "relaxed_in": "r²SCAN", "starting_structure": "a calculated one from the Alexandria database"}, "values": {"unscreened_plasma_energy_of_free_electrons_eV": 4.79, "least_unscreened_plasma_energy_over_polarisations_eV": 4.22, "polarisation_of_plasmon_and_onset": "in the direction in which the crystal conducts best", "lowest_plasmon_eV": 9.48, "interband_onset_eV": null, "reflectance_percent": {"450 nm": 66, "550 nm": 73, "633 nm": 69, "650 nm": 69}, "permittivity_at_633_nm": {"ε1": -12, "ε2": 11}, "dip_in_reflectance": {"wavelength_nm": 670, "reflectance_percent": 68}, "interband_ε2": {"0.5 eV": 92, "0.75 eV": 43, "1 eV": 25, "1.25 eV": 21, "1.5 eV": 15, "2 eV": 10, "3 eV": 3.9, "5 eV": 3.1}, "plasmonic_quality_−ε1/ε2_at_633_nm": 1.1, "colour_CIELAB": {"L*": 88, "a*": -3, "b*": 5, "C*": 5}, "sunlight_absorbed_by_an_opaque_piece_percent": 26, "daylight_through_a_10_nm_film_percent": 40, "width_of_hyperbolic_range_eV": 0.0, "absorption_of_a_small_sphere_in_water_um2_per_um3": {"400 to 700 nm": 29, "700 to 1350 nm": 6.0}, "mean_interband_ε2_from_800_to_2500_nm": 33}, "ground_state": {"method": "r²SCAN", "program": "dft", "energy_above_hull_meV_per_atom": 51, "magnetic_order": "none"}, "notes_on_the_results": {"notes": ["The free electrons' plasma energy is 4.79 eV (5.3 along b, 4.8 along a and 4.2 along c). The plasmon is given for light polarised in the direction in which the crystal conducts best. That polarisation's ε₁ first rises through zero at 4.15 eV, but with an ε₂ of 2.4 that is too damped to count as a plasmon. With such a loss a zero counts only if its width is under a fifth of its energy, and this one's width is 1.44 eV. The lowest zero that is sharp, or has little loss, is the plasmon at 9.48 eV.", "Up to 8 eV, the mean ε₂ of the transitions between bands has a local peak of 3.9 at 5.6 eV. For light polarised in the direction in which the crystal conducts best, the ε₂ of the transitions between bands is already over 1 at 0.3 eV, the lowest energy that is looked at, so no onset is given. A clear window, in which it stays under 1 just above the plasmon, is looked for only where the plasmon lies under 5 eV.", "At 633 nm, by axis, ε is −18 + 10i at 21° from a, −16 + 9.6i at 20° from c and −0.92 + 12i along b. Depending on the polarisation, the reflectance runs from 47 to 82%, a contrast of 34 points by the unrounded values.", "Between 0.5 and 5 eV, a small sphere of it in water absorbs with its most prominent peak at 3.59 eV, where its cross-section for each volume is 152 μm² per μm³ and ε is −3.4 + 2.0i for the polarisation that absorbs most. The sphere's plasmon needs ε₁ near −3.5 and a small ε₂.", "From 5.40 eV to 6.14 eV, ε₁ is negative for one polarisation and positive for another, and that is the widest of several such stretches. But to count as hyperbolic it has to be larger in size than ε₂ in both, and no such range is 0.05 eV wide. Within that stretch it comes nearest at 5.74 eV, where ε is −0.51 + 3.7i at 22° from a and 0.62 + 4.3i along b."]}, "run_times": {"this_property": ["r²SCAN single point with independent-particle optics (11 atoms, 240 k-points, 120-point k-mesh for the optics, 175 bands, k·p interpolation between the k-points): 52 s on 16 vCPUs (AMD EPYC)."]}}